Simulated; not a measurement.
{"formula": "K2Pb3(CO3)3F2", "space_group": "P6_3/mmc", "property": "band gap", "method": {"name": "HSE06, without phonons or spin–orbit coupling, but for the values that name the coupling", "program": "dft", "known_error": "In our tests on ten halides of Tl or Pb, HSE06 without spin–orbit coupling missed the measured gap by 0.3 eV on average, either way."}, "notes": ["HSE06's band edges were sought on its k-mesh, at points where the ground state's bands lie at or near their edges, and where its own levels pointed to a narrower gap. So a place that symmetry doesn't fix is usually taken from those bands, and is only rough.", "The change that spin–orbit coupling makes to the gap is from HSE06 made self-consistent with it.", "HSE06's band edges weren't searched for again with the coupling, so its gap with that may really be narrower.", "In our tests on five halides of Tl or Pb, HSE06's gap with the coupling was 0.4 to 1.0 eV narrower than the measured one.", "Coordinates of k are in the reciprocal axes of the conventional cell."], "caution": "The crystal's structure or ground state is in some doubt; see the notes after the results.", "values": {"band_gap_eV": 4.64, "gap_type": "indirect", "valence_top_at": "near k = (0.34, 0.3, 0)", "conduction_bottom_at": "Γ", "least_direct_gap_eV": 5.02, "least_direct_gap_at": "M", "band_gap_with_spin_orbit_eV": 4.28, "least_direct_gap_with_spin_orbit_eV": 4.41}, "structure": {"cell": {"a": 5.272, "c": 23.001}, "sites": [["K", "4f", "1/3", "2/3", 0.6533], ["Pb", "2c", "1/3", "2/3", 0.25], ["Pb", "4f", "1/3", "2/3", 0.0463], ["C", "2b", 0, 0, 0.25], ["C", "4e", 0, 0, 0.0649], ["O", "6h", 0.8589, 0.7178, 0.25], ["O", "12k", 0.1411, 0.2822, 0.5646], ["F", "4f", "1/3", "2/3", 0.1451]], "relaxed_in": "r²SCAN+rVV10", "starting_structure": "a measured one from the Crystallography Open Database"}, "measured": ["The measured optical gap is 4.32 eV, at an unstated temperature, by diffuse reflectance, taken here to be of the form with space group P6_3/mmc (Lin et al., Inorganic Chemistry, 2015).", "A measured optical gap includes the effect of vibrations, which usually narrow it, by as much as 1 eV in the widest gaps. The exciton's binding lowers it too, and only some calculations include that. It can lie above a calculated one where the gap is indirect or forbidden, or where it is read from a Tauc plot, which depends on the kind of transition that is assumed."], "ground_state": {"method": "r²SCAN+rVV10", "program": "dft", "energy_above_hull_meV_per_atom": 2, "band_gap_eV": 3.88, "band_gap_with_spin_orbit_eV": 3.54, "magnetic_order": "none"}, "notes_on_the_results": {"notes": ["The remaining notes are on the crystal's structure and ground state.", "The ground state's band edges weren't searched for again with spin–orbit coupling, so its gap with that may be too wide."]}, "run_times": {"this_property": ["HSE06 single point with band energies, 2 runs (38 atoms, 16 k-points): 24 s (bands at 1 k-point) and 39 s (bands at 6 k-points) on 16 vCPUs (AMD EPYC).", "HSE06+SOC single point with band energies (38 atoms, 16 k-points, bands at 1 k-point): 97 s on 32 vCPUs (AMD EPYC).", "Together these used 69 vCPU-minutes."]}}